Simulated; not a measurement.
{"film": "amorphous In–Ga–Zn oxide (In:Ga:Zn = 1:1:2)", "defect": "an oxygen vacancy", "method": "Plane-wave PAW DFT in VASP 6.6.1, with the potentials In_d, Ga_d_GW, Zn, O and H, at 450 eV, in a periodic amorphous cell of about 72 metal atoms, made self-consistent at the one k-point (¼, ¼, ¼). Each run begins with a rough one in PBEsol, which in a charged cell gives a BRMIX warning, as it starts from neutral atoms. Every run is a single point at a structure that r²SCAN relaxed in our DFT code, in a cell that a learned potential had quenched. A defect's structure is a minimum from a search about one site. It needn't be the lowest there, nor its charge the stable one. The cell has one defect for about 100 O, and a uniform background cancels any charge. Its O are matched to the perfect film's by the least movement, which also names any vacant site, and a distance from the defect is from the nearest of that site and its H. r²SCAN and LAK are meta-GGAs, and HSE06 is a screened hybrid. A quadrupole coupling, as NMR sees it, is C_Q = eQV_zz/h, where V_zz is the largest principal value in size of the electric field gradient at the nucleus, with the atoms at rest and no spin. η is that tensor's asymmetry, from 0 to 1, and near 1 the sign of C_Q means little. Q is 2.85783 for ²H, −25.58 for ¹⁷O, 772 for ¹¹⁵In, 107 for ⁷¹Ga and 122 for ⁶⁷Zn, in mb (Pyykkö, Mol. Phys. 116, 1328, 2018), the last good to 8%. The cores are frozen, so their polarisation is left out. The atoms described are any H, any hydroxyl's O, the nearest metal to any H on metal and, where electrons are trapped, the nearby metal or pair of metals whose spheres gain most s electrons in r²SCAN. Beside an H, those must also match the metals that hold the electrons in our DFT code. If that leaves no O or no metal, the most changed one is added, which is that within 4 Å whose 1s level the defect moves most, up or down. In, Ga and Zn count as bonded to O within 2.65, 2.35 and 2.5 Å, and to H within 2.45, 2.2 and 2.25, and H to O within 1.3.", "film's_making": "The film is modelled by 8 cubic, periodic and stoichiometric cells of 162 atoms, with no surface and no hydrogen of their own. A learned potential cooled each from a melt, at 30 K/ps from 1,900 to 700 K, at no pressure. Most compositions were cooled more slowly, but those like this one then tend to crystallise. r²SCAN relaxed the cells to zero pressure, though a cube keeps a shear stress of about 1 GPa, and aged them: it put a vacancy (neutral, and +2) or a proton at each O, or a hydride beside each metal atom, relaxed, undid that and relaxed again, and kept any form that was over 0.04 eV lower with no O–O or metal–metal bond. A wider search can still find lower ones. A sputtered or ALD film isn't made so, and its structure may differ.", "known_errors": "Against PySCF's r²SCAN with all electrons in 11 small molecules, the gradients at In, Ga and Zn were on average 10 to 12% too small with the usual potentials, and 2 to 4% with semicore ones, which free the next s and p shells. With either they were about 4% too small at O, and 3% too large at H. In four cells of amorphous InGaZnO₄, semicore potentials raised In's by 10%, Ga's by 9% and Zn's by 4%. No value here is corrected for that. In five defects' cells with the usual potentials, a cutoff of 600 eV or four k-points moved an element's in r²SCAN by under 1% on average. No larger cell was tried, and no second code has repeated a film.", "lab_check": "Against seven measured couplings of Zn, Ga and O in crystalline oxides and hydroxides, r²SCAN's median miss was 20%, which misses our bar of 15%, LAK's 20% and HSE06's 18%. r²SCAN's were 20 to 26% too small at three Ga, 43% at the one Zn, and up to 17% too large at three O. With semicore potentials, which we tried afterwards, its median miss was 18%. We found none at In or H, or in a film.", "series": "Quadrupole couplings: oxygen vacancies in amorphous In–Ga–Zn oxide (In:Ga:Zn = 1:1:2)", "cell": {"name": "cell 8, site 133", "atoms_with_no_defect": "In18 Ga18 Zn36 O90", "side_Å": 12.73, "film's_density_g/cm³": 5.67}, "charge": "0", "metals_about_the_vacant_site_in_the_perfect_film": "In2Zn2", "atoms_within_4_Å_of_the_defect_or_described_below,_by_their_numbers_in_this_cell,_xyz_in_Å": "the vacant site: 0.00 0.00 0.00; Zn 65: -0.94 -1.29 -0.22; In 8: -1.18 1.37 -0.55; In 13: 0.82 -0.19 -2.29; O 102: 0.13 -2.17 1.24; Zn 47: 0.88 -0.66 2.32; O 88: 0.75 2.77 -0.09; O 117: -0.95 0.93 -2.68; O 74: -0.60 -2.05 -2.15; O 112: 0.95 1.38 2.60; O 80: 2.00 -1.94 -1.56; O 73: -1.53 2.52 1.35; Ga 24: 0.27 2.82 1.68; O 155: -2.80 -1.83 -0.48; O 78: 3.23 0.93 0.66; O 99: 2.01 1.57 -2.29; Zn 43: 1.60 -3.03 0.12; Zn 52: 2.60 2.28 -0.63; O 93: -3.32 1.14 -0.30; O 81: -0.33 -0.70 3.88", "about_this_form": ["In r²SCAN this form's highest filled level lies 0.3 to 0.7 eV under the conduction edge. "], "nuclei": [{"nucleus": "¹⁷O of atom 102", "is": "the most changed O within 4 Å", "neighbours_(and_how_many_O_each_metal_has)": "Ga at 1.94 Å (4 O), Zn at 2.00 Å (4 O), Zn at 2.02 Å (3 O), Zn at 2.04 Å (4 O)", "from_the_defect_Å": 2.5, "in_the_perfect_film": "Ga at 1.88 Å (4 O), Zn at 1.97 Å (4 O), Zn at 1.99 Å (4 O), Zn at 2.13 Å (5 O)", "moved_from_there_Å": 0.22, "in_the_perfect_film_in_r²SCAN": {"C_Q_MHz": -2.06, "η": 0.43}, "C_Q_MHz": {"r²SCAN": 2.43, "LAK": 2.37, "HSE06": 2.48}, "η": {"r²SCAN": 0.82, "LAK": 0.81, "HSE06": 0.83}}, {"nucleus": "¹¹⁵In of atom 8", "is": "a metal with a share of the trapped electrons", "neighbours": "O at 2.17, 2.19, 2.25, 2.43 and 2.57 Å; nearest metal Zn at 2.69 Å", "from_the_defect_Å": 1.89, "in_the_perfect_film": "O at 2.12, 2.13, 2.15, 2.17, 2.32 and 2.36 Å; nearest metal Ga at 3.00 Å", "moved_from_there_Å": 0.29, "s_electrons_gained_in_r²SCAN": 0.11, "in_the_perfect_film_in_r²SCAN": {"C_Q_MHz": -159, "η": 0.92}, "C_Q_MHz": {"r²SCAN": -132, "LAK": -134, "HSE06": -141}, "η": {"r²SCAN": 0.73, "LAK": 0.77, "HSE06": 0.83}}, {"nucleus": "⁶⁷Zn of atom 65", "is": "a metal with a share of the trapped electrons", "neighbours": "O at 1.95, 2.02 and 2.10 Å; nearest metal In at 2.69 Å", "from_the_defect_Å": 1.61, "in_the_perfect_film": "O at 1.90, 1.97, 1.97 and 2.04 Å; nearest metal Zn at 2.96 Å", "moved_from_there_Å": 0.4, "s_electrons_gained_in_r²SCAN": 0.05, "in_the_perfect_film_in_r²SCAN": {"C_Q_MHz": -21.7, "η": 0.7}, "C_Q_MHz": {"r²SCAN": -14.6, "LAK": 14.7, "HSE06": -14.9}, "η": {"r²SCAN": 0.89, "LAK": 1.0, "HSE06": 0.94}}], "other_atoms_within_4_Å": {"columns": "the atom (and its neighbours), its distance from the defect in Å, C_Q in MHz in the perfect film in r²SCAN, the same here in r²SCAN, LAK and HSE06, and η here in r²SCAN", "rows": ["In 13 (5 O, was 6 O) 2.44 127 141 136 151 0.26", "Zn 47 (4 O, was 5 O) 2.57 29.1 17.8 18.1 18.2 0.75", "O 88 (InGaZn2) 2.87 -1.94 -1.80 -1.70 -1.92 0.48", "O 117 (In2Ga) 3.00 4.45 4.34 3.98 4.53 0.60", "O 74 (In2Zn2) 3.03 2.14 2.82 2.58 2.98 0.59", "O 112 (InGaZn2) 3.09 -1.62 -1.83 -1.70 -1.93 0.67", "O 80 (InGaZn2) 3.20 3.80 3.89 3.62 4.08 0.55", "O 73 (InGaZn2) 3.25 1.88 2.00 1.76 2.16 0.79", "Ga 24 (4 O) 3.29 16.0 11.5 11.5 11.8 0.75", "O 155 (In2Zn2) 3.38 2.08 1.71 -1.70 1.78 0.99", "O 78 (In2Zn) 3.42 3.80 3.80 3.56 4.03 0.22", "O 99 (In2Zn) 3.43 3.85 4.03 3.67 4.25 0.78", "Zn 43 (4 O) 3.43 -24.7 -23.9 -23.9 -24.9 0.35", "Zn 52 (4 O) 3.51 -17.9 -17.4 -17.6 -18.1 0.62", "O 93 (InZn3) 3.53 3.10 2.87 2.75 2.96 0.05", "O 81 (Zn4) 3.96 -1.84 -1.77 -1.81 -1.74 0.76"]}, "run_times": ["r²SCAN ground state, with core levels and field gradients, in VASP, 2 runs (161 to 162 atoms): 635 to 724 s each on 16 vCPUs (AMD EPYC).", "LAK ground state, with core levels and field gradients, in VASP (161 atoms): 743 s on 16 vCPUs (AMD EPYC).", "HSE06 ground state, with core levels and field gradients, in VASP (161 atoms): 2,970 s on 16 vCPUs (Intel Xeon)."]}